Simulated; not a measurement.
{"title": "Diffusion of Sn through Ti₂AlN, by Al vacancies", "series": ["Guests in Ti₂AlN, on the Al site", "Sn in conducting nitrides, on a metal's site"], "method": "Plane-wave PAW DFT in our DFT code, in a neutral periodic cell of the ideal crystal, of fixed size, at 0 K, with no zero-point energy or spin–orbit coupling. The learned potential PET-OMat-S 1.0 proposed starting structures, and gives none of the values. r²SCAN relaxed them with quicker settings: a 2×2×2 k-mesh, a smearing of 0.2 eV, coarser grids, larger cores for a host's late metals, and plane waves that fade out around 390 eV. r²SCAN's energies are single points at those structures, on a 6×6×5 mesh (interpolated from a coarser one) with that cutoff at 510 eV and a search for lower electronic and magnetic states, and are extrapolated from a smearing of 0.1 eV to none. PBEsol, RPBE and optB86b-vdW gave single points on the coarse mesh, with spin only where r²SCAN has moments and with those structures stretched to each one's own lattice, and take r²SCAN's correction for the mesh.", "search": "The potential found 8 forms and tried 33 paths between them. r²SCAN then made 9 relaxations, screened the saddles that could matter by single points, and made 3 climbing-image elastic bands, from bent starts. No saddle's vibrations were calculated. The search allows one vacancy, within 5.9 Å of the guest, and at most one host atom on a wrong site, so it leaves out clusters of vacancies. This is diffusion through the perfect lattice, while in a real film grain boundaries are often much faster.", "definitions": "The migration barrier is the highest saddle of the lowest path found on which the guest can travel without end, over the defect's lowest form. The pair has to travel as a whole, so the vacancy must also get round the guest, or leave it and come back. A binding energy is positive where the two attract. The activation energies are the highest saddle over the lone guest on its site, with and without the cost of making the vacancy, and hold at low temperature while few guests are paired. But where a vacancy costs less than the binding energy, most guests on these sites are paired in equilibrium, so the one with equilibrium vacancies counts from the pair, and equals the migration barrier. Clusters aren't allowed for. A guest that prefers another sort of site has to pay that difference too. A removed host atom joins its own pure element (hexagonal close-packed Ti; face-centred cubic Al; N₂ gas), so energies for different sites aren't for one equilibrium. A relaxation volume is by how much the defect would swell the crystal at a fixed shape (which the bulk modulus also assumes), and directions are on the conventional cell's three axes.", "known_errors": "Against measurements, the main method's activation energies with equilibrium vacancies, taken at a pure element's chemical potential or midway between the two and not at these records' narrower limits, were 51% off on average (2.25 eV, and at worst 101% too high, for Mo in MoSi₂) for 10 cases in TiC, ZrC, NbC, NiAl, MoSi₂, TiSi₂, CoSi₂ and TiN, and 9 were too high. That misses our mark for the values. The other functionals erred alike. The cell's size and the search's limits explain a part. The rest, which wasn't tested, is probably that real samples are off stoichiometry, and diffuse by clusters of defects or along boundaries. So diffusion in a real film may be many decades faster. The barrier wasn't checked apart from the other terms. In tests, a final mesh 1.6 times as dense moved 9 barriers by 0.01 eV on average (0.4% of their size, and 0.03 eV at most), and 21 vacancies' formation energies by 0.03 eV on average (1.4% of their size, and 0.13 eV at most). Cells of twice the size moved 14 barriers by 0.09 eV on average (3.0% of their size, and 0.39 eV at most), and 12 vacancies' formation energies by 0.07 eV on average (2.3% of their size, and 0.29 eV at most). VASP in our DFT code's place moved 7 barriers by 0.01 eV on average (0.3% of their size, and 0.02 eV at most), and 4 vacancies' formation energies by 0.01 eV on average (0.3% of their size, and 0.02 eV at most). The search can miss a lower path or form. Of 53 routes that a test searched again, twice as hard and with other potentials, 4 ended with a saddle or a resting form over 0.1 eV lower, and 2 with one that much higher, by up to 23% of the barrier. Binding energies are less sure in proportion. The denser mesh moved 7 of them by 0.03 eV on average (9% of their size, and 0.06 eV at most), and the larger cells moved 10 by 0.04 eV (10%, and 0.14 eV at most).", "host": {"name": "Ti₂AlN", "structure": "layered MAX phase", "space_group": "P6_3/mmc (194)", "r²SCAN lattice constants, Å": [2.977, 2.977, 13.621], "r²SCAN bulk modulus, GPa": 167, "supercell": "128 sites, at least 11.91 Å from their images", "formation energy, eV per atom": {"r²SCAN": -1.3, "PBEsol": -1.29, "RPBE": -1.07, "optB86b-vdW": -1.28}, "r²SCAN mean Bader charges, e": {"Ti": 1.36, "Al": -0.84, "N": -1.88}}, "values": {"migration barrier, eV": {"r²SCAN": 0.77, "PBEsol": 0.75, "RPBE": 0.69, "optB86b-vdW": 0.71}, "vacancy's formation energy, eV": {"against pure Al": {"r²SCAN": 3.28, "PBEsol": 3.17, "RPBE": 2.95, "optB86b-vdW": 3.13}}, "activation energy with equilibrium vacancies, eV": {"against pure Al": {"r²SCAN": 3.76, "PBEsol": 3.66, "RPBE": 3.38, "optB86b-vdW": 3.59}}, "binding energy of the lowest pair, eV": {"r²SCAN": 0.28, "PBEsol": 0.25, "RPBE": 0.26, "optB86b-vdW": 0.25}, "activation energy at a fixed concentration of vacancies, eV": {"r²SCAN": 0.49, "PBEsol": 0.49, "RPBE": 0.44, "optB86b-vdW": 0.46}, "r²SCAN binding energy of a pair 5.16 Å apart, partly with the quicker settings, eV": 0.05, "the path's highest hop that moves the guest": {"in which": "the guest moves 2.71 Å", "its top over the lowest pair, eV": {"r²SCAN": 0.61, "PBEsol": 0.62, "RPBE": 0.56, "optB86b-vdW": 0.6}}, "directions": "That barrier is for travel within the (0 0 1) plane or any equivalent. No way in all three dimensions was established. A vacancy that goes further than 5.9 Å from the guest wasn't tried, and might open more directions at that barrier.", "agreement": "r²SCAN, PBEsol, RPBE and optB86b-vdW put the migration barrier from 0.69 to 0.77 eV, a spread of 10% of r²SCAN's value."}, "rates": {"about": "Each is log₁₀ of a rate in s⁻¹, as ν exp(−E/kT) with that functional's energy. ν is 4.1 THz, the frequency in a sine-shaped well of the limiting hop's r²SCAN height, length and mass. That leaves out the entropy and the number of equivalent hops, which can add two or more decades, and an error of 0.1 eV is 0.75 decades at 400 °C.", "one pair's passages over the highest saddle": {"100 °C": {"r²SCAN": 2.3, "PBEsol": 2.5, "RPBE": 3.2, "optB86b-vdW": 3.0}, "400 °C": {"r²SCAN": 6.9, "PBEsol": 7.0, "RPBE": 7.4, "optB86b-vdW": 7.3}, "800 °C": {"r²SCAN": 9.0, "PBEsol": 9.1, "RPBE": 9.4, "optB86b-vdW": 9.3}}}, "the lowest form, in r²SCAN": {"form": "The guest is on a site of Al, 0.13 Å from its centre. Empty site: Al (2.8 Å from the guest).", "guest's nearest atoms' distances, Å": {"Ti": [2.8, 2.8, 2.85, 2.85, 2.91, 2.91], "Al": [2.98, 3.0, 3.1, 3.11, 3.18]}, "guest's Bader charge, e": -1.4, "guest's Bader volume, Å³": 29.1, "guest's moment, μB": 0.01, "relaxation volume, Å³": 3.7, "atoms around the guest (x y z from it, Å)": "Ti -1.45 -0.75 -2.27; Ti -1.45 -0.75 2.28; Ti 1.57 -0.75 -2.25; Ti 1.57 -0.75 2.25; Ti 0.07 1.86 -2.24; Ti 0.07 1.86 2.24; Al -2.98 0.10 0.00; Al 1.59 -2.55 0.00; Al 3.10 0.13 0.00; Al -1.46 2.75 0.00; Al 1.60 2.75 0.00"}, "the highest saddle, in r²SCAN": {"on a hop in which": "an atom of Al moves 2.83 Å", "that atom's nearest atoms' distances, Å": {"Al": [2.54, 2.77], "Ti": [2.63, 2.63, 2.99, 2.99, 3.02, 3.03]}, "guest's nearest atoms' distances, Å": {"Ti": [2.8, 2.8, 2.85, 2.85, 2.91, 2.91], "Al": [3.0, 3.04, 3.09, 3.1, 3.1]}, "guest's moment, μB": 0.0, "relaxation volume, Å³": 5.9, "atoms around the guest (x y z from it, Å)": "Ti -1.46 -0.77 2.26; Ti -1.46 -0.77 -2.26; Ti 1.56 -0.76 2.26; Ti 1.56 -0.76 -2.26; Ti 0.05 1.84 2.25; Ti 0.05 1.84 -2.25; Al -3.00 0.10 0.00; Al 1.51 -2.64 0.00; Al 1.54 2.68 0.00; Al 3.10 0.11 0.00; Al -1.47 2.73 0.00"}, "path": {"about": "Energies here are r²SCAN's with the quicker settings, over form A, which is the lowest with the final ones. These hops can be repeated without end, and each round advances the guest by 2.58 Å along [2 1 0] on average.", "forms": {"A": {"energy, eV": 0.0, "form": "The guest is on a site of Al, 0.13 Å from its centre. Empty site: Al (2.8 Å from the guest)."}, "B": {"energy, eV": 0.23, "form": "The guest is on a site of Al, 0.01 Å from its centre. Empty site: Al (5.1 Å from the guest)."}}, "hops": [{"from": "A", "to": "B", "in which": "an atom of Al moves 2.83 Å", "top, eV": 0.76}, {"from": "B", "to": "A", "in which": "an atom of Al moves 2.83 Å", "top, eV": 0.76}, {"from": "A", "to": "A", "in which": "an atom of Al moves 3.01 Å", "top, eV": 0.74}, {"from": "A", "to": "A", "in which": "the guest moves 2.71 Å", "top, eV": 0.6}]}, "run_times": ["r²SCAN relaxation of the perfect supercell, in our DFT code (128 atoms): 70 s on 16 vCPUs (AMD EPYC).", "r²SCAN single points at the full cutoff, on the fine mesh with a search for lower electronic states, and on the coarse mesh, in our DFT code, 2 runs (127 to 128 atoms): 373 to 1,413 s each on 32 vCPUs (AMD EPYC).", "single points in PBEsol, RPBE, optB86b-vdW, in our DFT code, 2 runs (127 to 128 atoms): 147 to 1,229 s each on 8 vCPUs (AMD EPYC).", "relaxations of a reference crystal or molecule in each functional, in our DFT code, 10 runs (1 to 8 atoms): 6 to 39 s each on 8 vCPUs (AMD EPYC, Intel Xeon).", "a search for forms and paths with the learned potential PET-OMat-S 1.0, which only proposes structures (127 atoms): 392 s on 8 vCPUs (AMD EPYC).", "a stretch of the search for the lowest path, which is many r²SCAN relaxations and elastic bands, in our DFT code (127 atoms): 77 s on one H100.", "r²SCAN single points at the full cutoff, on the fine mesh with a search for lower electronic states, and on the coarse mesh, in our DFT code, 5 runs (127 to 128 atoms): 39 to 103 s each on one H100.", "single points in PBEsol, RPBE, optB86b-vdW, in our DFT code, 2 runs (127 to 128 atoms): 11 to 49 s each on one H100.", "a search for single sites' forms with the learned potential PET-OMat-S 1.0, which only proposes structures, 2 runs (127 to 128 atoms): 121 to 326 s each on 4 vCPUs (AMD EPYC).", "r²SCAN relaxations of one site, in our DFT code, 2 runs (127 to 128 atoms): 98 to 142 s each on 8 vCPUs (AMD EPYC)."]}